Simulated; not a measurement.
{"formula": "NiCrTe4", "space_group": "P2/m", "property": "altermagnetism and spin splitting", "method": {"name": "r²SCAN+rVV10", "program": "dft", "known_error": "Its classing of a given order agreed with a second analysis for all 137 antiferromagnets in our tests, so it is as sure as the calculated order and structure."}, "notes": ["The values leave out spin–orbit coupling.", "The remaining notes are on the crystal's structure and ground state.", "r²SCAN+rVV10 can give a metal moments that are too large, or that the real one lacks, and can choose the wrong order."], "structure": {"cell": {"a": 5.65, "b": 3.903, "c": 6.679, "beta": 90.47}, "sites": [["Ni", "1a", 0, 0, 0], ["Cr", "1f", 0, 0.5, 0.5], ["Te", "2m", 0.2632, 0, 0.3333], ["Te", "2n", 0.2315, 0.5, 0.8508]], "relaxed_in": "r²SCAN+rVV10", "starting_structure": "a calculated one from the Alexandria database"}, "values": {"is_altermagnet": false, "largest_spin_moment_within_a_sphere_μB": 2.98}, "ground_state": {"method": "r²SCAN+rVV10", "program": "dft", "energy_above_hull_meV_per_atom": 23, "magnetic_order": "antiferromagnetic"}, "notes_on_the_results": {"notes": ["In the calculated order, spins are parallel out to 3.90 Å, and opposed in all of the Cr–Cr pairs at 5.65 Å and in all at 6.68 Å. The real crystal's pattern can be another.", "It isn't an altermagnet, since a translation takes one spin's atoms to the other's, which makes the two spins' bands the same at every k-point. None of the orders that were searched is one."]}}